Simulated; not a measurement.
{"formula": "Cs2TlMo3F12", "space_group": "C2/m", "property": "effective masses", "method": {"name": "r²SCAN+U without spin–orbit coupling or phonons, as the bare bands' conductivity masses, averaged over each edge's carriers at 300 K", "program": "The DFT code and BoltzTraP2 26.3.1"}, "notes": ["A carrier's mass is the harmonic mean over directions.", "The distance to the next band is the least at one k-point, among the states within 0.1 eV of the edge.", "A density-of-states mass is that of one band with both spins which would hold as many carriers.", "Spin–orbit coupling on its heavy atoms can change the masses markedly.", "The moments are held in their order, which a real crystal may have lost at 300 K. Another order, even of nearly the same energy, can halve or double a heavy mass.", "Values are capped at 50 mₑ. A heavier mass is only rough, and the interpolation's noise can make it far too light.", "These masses can depend strongly on the U, and with the same U two codes differed by a quarter in one of our tests. Real carriers in such a crystal may hop as small polarons, which are left out.", "Coordinates of k are in the reciprocal axes of the conventional cell.", "The remaining notes are on the crystal's structure and ground state.", "The gap in r²SCAN+U may be too narrow, but a U on Mo or W can also open a gap in a crystal that is really a metal.", "r²SCAN+U can choose the wrong magnetic order, or give one to a crystal that really has none."], "caution": "Some of these results are doubtful; see the notes after them.", "structure": {"cell": {"a": 13.623, "b": 7.776, "c": 8.196, "beta": 126.83}, "sites": [["Cs", "4i", 0.3996, 0, 0.6659], ["Tl", "2a", 0, 0, 0], ["Mo", "2c", 0, 0, 0.5], ["Mo", "4e", 0.25, 0.25, 0], ["F", "4i", 0.1152, 0, 0.419], ["F", "4i", 0.2583, 0, 0.1003], ["F", "8j", 0.0997, 0.2007, 0.7019], ["F", "8j", 0.1283, 0.3029, 0.0583]], "relaxed_in": "r²SCAN+U (U = 2.7 eV on Mo)", "starting_structure": "a calculated one from the Alexandria database"}, "values": {"electron_mass_mₑ": 1.3, "electron_masses_by_direction_mₑ": {"along b": 0.69, "at 26° from the normal to the ab plane": 1.8, "at 7° from [10−1]": 3.2}, "electron_density_of_states_mass_mₑ": 0.93, "effective_density_of_conduction_states_at_300_K_per_cm3": 2.2e+19, "conduction_bottom_at": "zone-boundary point k = (1, 0, −0.5)", "distance_to_the_next_conduction_band_of_its_spin_eV": 0.47, "distance_to_the_conduction_bottom_of_the_other_spin_eV": 0.19, "hole_mass_mₑ": 4.3, "hole_masses_by_direction_mₑ": {"along b": 2.2, "along a": 4.2, "normal to the ab plane": "over 50"}, "hole_density_of_states_mass_mₑ": 3.9, "effective_density_of_valence_states_at_300_K_per_cm3": 1.9e+20, "valence_top_at": "zone-boundary point k = (0, 0, 0.5)", "distance_to_the_next_valence_band_of_its_spin_eV": 0.17, "distance_to_the_valence_top_of_the_other_spin_eV": 0.26}, "ground_state": {"method": "r²SCAN+U", "program": "dft", "energy_above_hull_meV_per_atom": 6, "magnetic_order": "ferrimagnetic"}, "notes_on_the_results": {"notes": ["Holes, whose edge lies at the zone-boundary point k = (0, 0, 0.5): 2.20 mₑ along b, 4.15 along a and 750 normal to the ab plane, with a harmonic mean of 4.31. Their density-of-states mass, that of one band with both spins which would hold as many carriers as all their valleys do, is 3.88 mₑ. At the edge's own wavevector, the next band of its spin lies 0.26 eV lower. Among the states within 0.1 eV of the edge, that vertical distance falls to about 0.17 eV. The other spin's edge lies about 0.26 eV lower.", "The remaining notes are on the crystal's structure and ground state.", "The crystal's relaxation began in space group R-3m with 18 atoms in the primitive cell, and didn't keep that symmetry."], "on_the_method": {"known_error": "We have no test on magnets or on bands as narrow as its holes', whose masses depend strongly on the functional and the U, and whose real carriers often hop as small polarons."}}, "run_times": {"this_property": ["r²SCAN+U single point with band energies, 6 runs (18 atoms, 128 k-points, spin-polarised): from 10 s (bands at 1 k-point) to 2.2 min (bands at 255 k-points) on 16 vCPUs, summing to 6.5 min.", "BoltzTraP2, band interpolation and Boltzmann transport (18 atoms, 8 bands, 543 irreducible k-points): 8 s on 4 vCPUs (AMD EPYC).", "Together these used 1.7 vCPU-hours."]}}